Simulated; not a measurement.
{"formula": "Nd2O3", "space_group": "Ia-3", "property": "relaxed structure and formation energy", "method": {"name": "r²SCAN", "program": "our DFT code", "known_error": "On compounds of trivalent lanthanides with 4f in the core in our tests, it missed measured volumes by 1.5% and five formation enthalpies by 0.1 eV per atom on average. Its competing phases and elements may have used one too. Put on one zero, their energies agreed within 0.13 meV per atom in nine of ten, but about one magnetic run in fifty ended in another state."}, "notes": ["A learned potential took the relaxation's first steps, and DFT finished it. No distortion of lower symmetry was looked for, except any that an order of spins or orbitals brings, so the crystal may be unstable against one.", "The hull is built from a list of measured and predicted phases of these elements, in the same method. Most of those were relaxed by a learned potential and then loosely by DFT, which in a few left the potential's cell as it was.", "A label such as Nd1 counts that element's sites, in the structure's order.", "The formation energy is relative to double hcp Nd and O₂ molecules.", "Nd is calculated as trivalent, with its 4f electrons held in the core, so their moment and levels are left out. Its PAW file is pslibrary's, regenerated with an added f projector that was set by agreement with VASP.", "Holding 4f in the core leaves false steps in formation energy from one lanthanide to the next. In our tests against measurement, and relative to La₂O₃, the sesquioxides in plain r²SCAN are bound too weakly by 0.4 eV for each Pr, 0.25 for Nd and 0.1 for Sm, and too strongly by up to 0.1 for Tb to Er and 0.2 for Tm. Gd's and Lu's, with 4f in the valence, are 0.15 and 0.2 too weak on that scale. The steps are smaller in alloys. The energy above the hull mostly cancels these steps. A frozen 4f shell overstates the lanthanides' contraction. In our r²SCAN tests against measured cells, insulators' volumes were typically 2% too large with Pr or Nd and 1 to 2% too small with Dy to Tm, against 0.5% too large with Y, La or Lu.", "The gap in r²SCAN is usually too narrow, but the 4f levels that are left out, above all Pr's and Tb's, can really lie inside a wide gap, and make the real one narrower still."], "values": {"formation_energy_eV_per_atom": -3.616, "energy_above_hull_meV_per_atom": 0, "band_gap_eV": 4.15, "gap_is_direct": false, "least_direct_gap_eV": 4.2, "density_g_per_cm3": 6.47, "volume_Å3_per_atom": 17.28, "magnetic_order_without_4f_moments": "none", "dimensions_of_bonding": 3, "is_polar": false, "nearest_neighbours_Å": {"Nd–O": 2.37}, "neighbours": {"Nd1": "6 O at 2.40 Å [NdO₆ octahedron, angles 79 to 101°]", "Nd2": "6 O (4 at 2.37 and 2 at 2.46 Å)", "O": "4 Nd (2 at 2.37, 1 at 2.40 and 1 at 2.46 Å)"}, "shortest_distances_of_other_pairs_Å": {"Nd–Nd": 3.7}, "lowest_mixture_of_other_formulas": [{"formula": "Nd7O12", "space_group": "R-3", "share_of_atoms": 0.76, "formation_energy_eV_per_atom": -3.224, "structure_is_by_analogy": true}, {"formula": "NdO", "space_group": "Fm-3m", "share_of_atoms": 0.24, "formation_energy_eV_per_atom": -2.944, "structure_is_from": "the Materials Project"}], "energy_above_that_mixture_meV_per_atom": -459}, "measured": ["Measured at an unlisted temperature: a = 11.072 Å (Bommer, Zeitschrift für anorganische und allgemeine Chemie 241, 273, 1939; COD 1537846). Cells that old were often given in kX units, and so may be 0.2% too short. The relaxed volume is 1.9% larger. Only the cell is compared, since that entry's coordinates are uncertain.", "The measured optical gap is 4.8 ± 0.1 eV, at an unstated temperature, by spectroscopic ellipsometry, on an epitaxial film, taken here to be of the form with space group Ia-3 (Afanas’ev et al., Applied Physics Letters, 2008). The calculation holds the 4f electrons of Nd in the core, and so leaves out their levels, which may set a measured gap.", "The measured highest Raman-active phonon that isn't an LO mode is 539 cm⁻¹, by Raman scattering (quoted by Abrashev et al., Journal of Applied Physics, 2014).", "Measured: density 6.29 g/cm³ (C, phase obtained by shock compression).", "Measured on Nd2O3 (A, P-3m1): formation enthalpy -1784 kJ/mol (298 K).", "Measured on Nd2O3 (P-3m1): formation enthalpy -1808 kJ/mol (powder, 298 K, solution calorimetry).", "Measured on Nd2O3 (C-form, Ia-3): optical gap 4.0 eV (film, 298 K, UV absorption edge).", "Measured: volume 16.97 Å³/atom (diffraction)."], "structure": {"cell": {"a": 11.14}, "sites": [["Nd", "8a", 0, 0, 0], ["Nd", "24d", 0.2807, 0, 0.25], ["O", "48e", 0.1004, 0.1406, 0.6286]], "relaxed_in": "r²SCAN", "before_relaxation": {"source": "a calculated one from the Materials Project", "space_group": "Ia-3", "cell": {"a": 11.128}, "sites": [["Nd", "8a", 0, 0, 0], ["Nd", "24d", 0.2805, 0, 0.25], ["O", "48e", 0.1005, 0.1407, 0.6284]]}}, "notes_on_the_results": {"notes": ["Through its 6 O, each Nd shares edges with 6 Nd, and corners with 6 Nd (Nd–O–Nd 123 to 125°).", "Another structure of this formula, one from the Materials Project in space group P-3m1, lies 6 meV per atom above the crystal.", "The relaxed crystal is itself among the listed phases, one from the Materials Project, and the Materials Project or the COD lists a sample in its space group.", "No moments survive from a start with parallel spins.", "The band gap is indirect, from a point near k = (0.5, 0, 0) to Γ. At their nearest, the two edges' k-points lie 0.28 Å⁻¹ apart. The least direct gap lies at Γ. Here k is in the reciprocal axes of the conventional cell."]}, "run_times": {"relaxation_and_ground_state": ["The learned potential PET-OMat, first guess at the structure, which DFT may not use (40 atoms): 8 s on 4 vCPUs (AMD EPYC).", "Our DFT code, r²SCAN single point, 2 runs (40 atoms): 10 s (4×4×4 k-mesh) and 11 s (3×3×3 k-mesh, spin-polarised) on 16 vCPUs (AMD EPYC).", "Our DFT code, r²SCAN relaxation (40 atoms, 3×3×3 k-mesh, 6 steps): 12 s on 16 vCPUs (AMD EPYC).", "Our DFT code, r²SCAN single point with band energies, 2 runs (40 atoms, 3×3×3 k-mesh): 13 s (bands at 19 k-points) and 16 s (bands at 26 k-points) on 16 vCPUs (AMD EPYC).", "Together these used 17 vCPU-minutes."]}}